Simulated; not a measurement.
{"formula": "OsB2", "space_group": "Pmmn", "property": "surface energy and work function", "of": {"face": "(0 1 0)", "termination": "half a plane of Os, with B at 0.91 Å beneath it as cut"}, "method": {"name": "r²SCAN on a slab", "program": "our DFT code", "known_error": "In our r²SCAN tests, work functions were 0.2 eV too low on average and up to 0.7 (37 faces of 16 crystals), and five elements' mean surface energies within 21% of measurement; compounds' are untested."}, "notes": ["The surface stress is rough: in our test on one face of a metal, it went from 0.8 to 1.9 N/m with the mesh and the thickness.", "The cut leaves half of one plane on each side, and a face that ends in a whole plane can have very different values.", "The cut breaks 34.1 Os–B (2.17 to 2.30 Å), 25.6 Os–Os (2.88 to 3.03 Å) and 8.5 B–B (1.82 Å) bonds per nm², for the two new faces together.", "The slab is bare and stoichiometric. A learned potential (PET-OMat) chose its cut and starting positions, from which r²SCAN relaxed it. A reconstruction may have been missed, and no other thickness was tried.", "The values leave out spin–orbit coupling."], "caution": "The crystal's structure or ground state is in some doubt; see the notes after the results.", "structure": {"origin_choice": 2, "cell": {"a": 2.876, "b": 4.683, "c": 4.075}, "sites": [["Os", "2a", 0.25, 0.25, 0.1561], ["B", "4e", 0.25, 0.0557, 0.6388]], "relaxed_in": "r²SCAN", "starting_structure": "a measured one from the Crystallography Open Database", "slab": {"atoms": 36, "thickness_A": 14.0, "surface_cell": {"a": 4.99, "b": 4.99, "gamma": 70.4}}}, "values": {"surface_energy_J_per_m2": 3.77, "work_function_eV": 4.26, "tensile_surface_stress_averaged_over_directions_N_per_m": 1.9, "outer_atoms_move_out_from_slab_middle_A": {"Os": -0.35}}, "ground_state": {"method": "r²SCAN", "program": "our DFT code", "energy_above_hull_meV_per_atom": 0, "magnetic_order": "none"}, "notes_on_the_results": {"notes": ["Another cut of this face gives 3.55 J/m², as the mean of its two sides.", "The remaining notes are on the crystal's structure and ground state.", "Only estimates put some other structures of this formula higher, so one may still be lower. They rest partly on a stored DFT result in VASP's r²SCAN, shifted by a fit to the scale of our DFT code's r²SCAN, and partly on a structure that a learned potential relaxed, and DFT didn't."]}, "run_times": {"this_property": ["The learned potential PET-OMat, first guess at the structure, which DFT may not use (6 atoms): 10 s on 4 vCPUs (AMD EPYC).", "The learned potential PET-OMat, screening and relaxations of candidate slabs, 3 runs (at most 112 atoms): from 33 s (1 face) to 3.8 min (12 faces) on 16 vCPUs (AMD EPYC), summing to 5.0 min.", "Our DFT code, r²SCAN relaxation in a fixed cell, 4 runs (cell with vacuum): from 12 s (24 atoms, 104 k-points, 5 steps) to 39 s (36 atoms, 64 k-points, 6 steps) on 16 vCPUs (AMD EPYC), summing to 90 s.", "Our DFT code, r²SCAN single point, 7 runs: from 8 s (6 atoms, 3,724 k-points) to 39 s (36 atoms, 121 k-points, cell with vacuum) on 16 vCPUs (AMD EPYC), summing to 2.3 min.", "Our DFT code, r²SCAN single point (6 atoms, 3,648 k-points): 21 s on 4 vCPUs (AMD EPYC).", "Together these used 2.4 vCPU-hours.", "These runs were for 4 cuts of its faces together."]}}